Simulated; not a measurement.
{"formula": "CaMg2Bi2", "space_group": "P-3m1", "property": "point defect", "of": {"defect": "interstitial Mg"}, "method": {"name": "DD-RSH-CAM supercell at one k-point, with the atoms held where r²SCAN+rVV10 left them after a search in PBEsol, and corrected for its size", "program": "VASP 6.6.1, with our DFT code for the band gap and the permittivities, and pydefect 0.10.1 for the correction", "known_error": "This sort of defect wasn't checked systematically, but donors' levels deeper than 0.1 eV were 0.4 eV from measured ones on average, and anion vacancies' 0.2 eV."}, "notes": ["Charges from +2 to 0 were calculated, in a supercell of 50 atoms whose images lie 11.2 Å apart. There, at one mean-value k-point, away from Γ, VASP relaxed six defect structures with PBEsol, and then, with r²SCAN+rVV10, the best at each charge that the defect held. A relaxation stops, often at its first step in the second functional, once it is predicted to gain under 4 meV more in the first or 8 meV in the second, and that gain is counted. One that runs out of steps may have up to 50 meV left. The size correction (after Kumagai and Oba) uses a static permittivity of 16.1 to 18.0 by axis.", "Only its likeliest places were calculated, so a lower one may have been missed. Only the nearest neighbours are listed, so longer bonds may be left out.", "The remaining notes are on the crystal's structure and ground state.", "The ground state's two gaps alone don't show whether spin–orbit coupling has inverted the bands.", "Without spin–orbit coupling, the gap in r²SCAN+rVV10 of a compound of Pb, Bi or Po can be far wider than the real one, as it is in PbTe and Bi₂Te₃.", "With spin–orbit coupling a gap in r²SCAN+rVV10 is usually too narrow, unless the bands are inverted, so it needn't be nearer the real one than the gap without."], "caution": "Some of these results are doubtful; see the notes after them.", "structure": {"cell": {"a": 4.735, "c": 7.652}, "sites": [["Ca", "1a", 0, 0, 0], ["Mg", "2d", "1/3", "2/3", 0.3715], ["Bi", "2d", "1/3", "2/3", 0.7591]], "relaxed_in": "r²SCAN+rVV10", "starting_structure": "a measured one from the Crystallography Open Database"}, "values": {"host_band_gap_eV": 1.2, "stable_charges": [2, 1, 0], "further_charges_may_be_stable": true, "transition_levels": [{"charges": "+2/+1", "above_valence_band_eV": null, "below_conduction_band_eV": null}, {"charges": "+1/0", "above_valence_band_eV": null, "below_conduction_band_eV": null}]}, "ground_state": {"method": "r²SCAN+rVV10", "program": "our DFT code", "energy_above_hull_meV_per_atom": 0, "magnetic_order": "none"}, "notes_on_the_results": {"notes": ["VASP then ran DD-RSH-CAM on three of the defect's structures and on the perfect cell, with the atoms held. Those are the states that were stable in r²SCAN or might become so, and the hybrid hasn't tested any other charge. The valence-band top is the perfect cell's highest level, moved by r²SCAN's step from its k-point to the true top, and the gap of 1.2 eV is DD-RSH-CAM's by our DFT code. These values leave out spin–orbit coupling, which narrows the ground state's gap by 0.58 eV. DD-RSH-CAM's share of exact exchange falls from 100% at short range to 9% at long range, which is the inverse of the crystal's electronic permittivity, and is half way between at 0.4 Å.", "A carrier that is widely spread in r²SCAN isn't shown to be localised in the hybrid. In so small a cell its exchange with itself and the size correction then make its level too deep, so that isn't settled.", "As the Fermi level rises through the gap, the defect's charge goes from +2 to +1, then 0. (+2/+1) isn't settled, and came out 0.45 eV above the valence-band top and 0.75 eV below the conduction-band bottom. (+1/0) isn't settled, and came out 0.71 eV above the valence-band top and 0.49 eV below the conduction-band bottom. No negative state was found to be stable in the gap.", "Counting from the valence-band top, the study from r²SCAN+rVV10's energies, in HSE06's gap of 1.1 eV, has (+2/+1) at 0.45 eV; (+1/0) at 0.72 eV. That puts (+2/+1) 0.67 eV and (+1/0) 0.39 eV below HSE06's conduction-band bottom.", "At a charge of +2, it has 6 Mg at 3.10 Å, 6 Bi at 3.25 to 3.34 Å and 2 Ca at 3.85 to 3.89 Å. At a charge of +1, with one unpaired electron and 34% of the atoms' spin on one Mg, it has 6 Mg at 3.08 Å, 6 Bi at 3.30 to 3.36 Å and 2 Ca at 3.83 Å. At a charge of 0, it has 6 Mg at 3.03 to 3.07 Å, 6 Bi at 3.35 to 3.38 Å and 2 Ca at 3.77 Å.", "At a charge of 0 a carrier has a wide orbital, which in so small a cell gains up to 0.15 eV too much by exchange with itself, so it may be bound that much less.", "No run was made at a negative charge, since the search stops where PBEsol shows no level of the defect's own for more electrons, so such a state isn't ruled out."]}, "run_times": {"this_property": ["Our DFT code, r²SCAN DFPT permittivity and Born charges with their ground state (5 atoms, 196 k-points, further k-points of its own for the field's response): 2.6 min on 16 vCPUs (Intel Xeon).", "Our DFT code, RPA@r²SCAN dielectric matrix at one q-point with its ground state (5 atoms, 4 k-points, 1,334 empty bands, 150 eV screening cutoff): 9 s on 16 vCPUs (Intel Xeon).", "Our DFT code, DD-RSH-CAM single point (5 atoms, 144 k-points): 50 s on 16 vCPUs (Intel Xeon).", "Our DFT code, r²SCAN single point, 2 runs (5 atoms): 6 s (75 k-points) and 9 s (288 k-points) on 4 vCPUs (Intel Xeon).", "Our DFT code, r²SCAN single point with band energies, 3 runs (5 atoms): from 6 s (75 k-points, bands at 25 k-points) to 10 s (75 k-points, bands at 68 k-points) on 4 vCPUs, summing to 22 s.", "Our DFT code, HSE06 single point (5 atoms, 144 k-points): 21 s on 16 vCPUs (AMD EPYC).", "Our DFT code, r²SCAN DFPT Γ-point phonons, permittivity and Born charges with their ground state (5 atoms, 196 k-points, further k-points of its own for the field's response): 39 s on 16 vCPUs (AMD EPYC).", "pydefect, finite-size charge corrections, 8 runs: 2 to 4 s each on 4 vCPUs, summing to 25 s.", "Its runs, timed or not, include those on the perfect crystal, and the semilocal search for the defect's structures."]}}